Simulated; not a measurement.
{"formula": "Y8As3S4", "space_group": "C2/m", "property": "relaxed structure and formation energy", "method": {"name": "r²SCAN", "program": "dft", "known_error": "On compounds other than oxides and halides in our tests, it missed measured formation enthalpies by 0.06 eV per atom and volumes by 1.6% on average. Its competing phases and elements may have used any of our builds. Put on one zero, their energies agreed within 0.13 meV per atom in nine of ten, but about one magnetic run in fifty ended in another state."}, "notes": ["A learned potential took the relaxation's first steps, and DFT finished it. No distortion of lower symmetry was looked for, except any that an order of spins or orbitals brings, so the crystal may be unstable against one.", "The hull is built from a list of measured and predicted phases of these elements, in the same method. Most of those were relaxed by a learned potential and then loosely by DFT, which in a few left the potential's cell as it was.", "In our tests the cohesive energies of 22 transition metals missed by 0.4 eV per atom on average, and a compound carries its elements' errors in proportion.", "The states at the Fermi level are averaged over about 0.1 eV.", "A label such as Y1 counts that element's sites, in the structure's order.", "The formation energy is relative to hcp Y (ferromagnetic in r²SCAN, unlike the real metal; the moments lower that metal by about 40 meV per Y atom), black As (not its usual form) and orthorhombic S₈.", "Our list of phases has no other structure of this formula, so none was compared."], "values": {"formation_energy_eV_per_atom": -1.943, "energy_above_hull_meV_per_atom": 21, "cohesive_energy_eV_per_atom": 5.5, "band_gap_eV": 0.0, "states_at_fermi_level_per_eV_per_atom": 0.36, "unenhanced_sommerfeld_coefficient_mJ_per_K2_per_mol_of_atoms": 0.86, "density_g_per_cm3": 4.95, "volume_Å3_per_atom": 23.82, "magnetic_order": "none", "dimensions_of_bonding": 3, "is_polar": false, "nearest_neighbours_Å": {"Y–S": 2.77, "Y–As": 2.81}, "neighbours": {"Y1": "3 S at 2.81 Å and 3 As at 2.82 Å [YS₃As₃ octahedron]", "Y2": "3 S (1 at 2.78 and 2 at 2.82 Å) and 2 As at 2.81 Å [YS₃As₂ square pyramid]", "Y3": "2 S at 2.80 and 2.81 Å and 3 As (2 at 2.82 and 1 at 2.83 Å) [YS₂As₃ square pyramid]", "Y4": "4 S (1 at 2.77, 1 at 2.80 and 2 at 2.82 Å) and 1 As at 2.83 Å [YS₄As square pyramid]", "As1 and As2": "6 Y at 2.81 to 2.83 Å", "S1 and S2": "6 Y at 2.77 to 2.81 Å", "S3": "6 Y (2 at 2.81 and 4 at 2.82 Å)"}, "shortest_distances_of_other_pairs_Å": {"Y–Y": 3.92}, "lowest_mixture_of_other_formulas": [{"formula": "Y3As2S", "space_group": "Immm", "share_of_atoms": 0.6, "formation_energy_eV_per_atom": -2.009, "structure_is_from": "Alexandria"}, {"formula": "Y6S5", "space_group": "C2/m", "share_of_atoms": 0.367, "formation_energy_eV_per_atom": -2.068, "structure_is_from": "Alexandria"}, {"formula": "Y", "share_of_atoms": 0.033}], "energy_above_that_mixture_meV_per_atom": 21}, "structure": {"cell": {"a": 11.243, "b": 11.268, "c": 7.951, "beta": 134.8}, "sites": [["Y", "4g", 0, 0.2504, 0], ["Y", "4h", 0, 0.2534, 0.5], ["Y", "4i", 0.2522, 0, 0.5025], ["Y", "4i", 0.2559, 0, 0.0091], ["As", "2a", 0, 0, 0], ["As", "4f", 0.25, 0.25, 0.5], ["S", "2b", 0, 0.5, 0], ["S", "2d", 0, 0.5, 0.5], ["S", "4e", 0.25, 0.25, 0]], "relaxed_in": "r²SCAN", "before_relaxation": {"source": "a calculated one from the Alexandria database", "space_group": "C2/m", "cell": {"a": 11.275, "b": 11.294, "c": 7.97, "beta": 134.8}, "sites": [["Y", "4g", 0, 0.2509, 0], ["Y", "4h", 0, 0.2534, 0.5], ["Y", "4i", 0.2541, 0, 0.503], ["Y", "4i", 0.2563, 0, 0.0093], ["As", "2a", 0, 0, 0], ["As", "4f", 0.25, 0.25, 0.5], ["S", "2b", 0, 0.5, 0], ["S", "2d", 0, 0.5, 0.5], ["S", "4e", 0.25, 0.25, 0]]}}, "notes_on_the_results": {"notes": ["Through its 1 to 3 As and 2 to 4 S, each Y shares edges with 8 to 12 Y, and corners with 6 to 9 Y (Y–S/As–Y 91 to 180°).", "The relaxed crystal is itself among the listed phases, one from Alexandria.", "No lower state came from starting with parallel spins."]}, "run_times": {"relaxation_and_ground_state": ["The learned potential PET-MAD, first guess at the structure, which DFT may not use (15 atoms): 14 s on 4 vCPUs (Intel Xeon).", "r²SCAN single point, 5 runs (15 atoms): from 9 s (5×5×5 k-mesh, light settings) to 76 s (5×5×5 k-mesh, spin-polarised, light settings) on 4 vCPUs, summing to 3.6 min.", "r²SCAN relaxation (15 atoms, 5×5×5 k-mesh, 5 steps): 33 s on 4 vCPUs (AMD EPYC 9R45).", "r²SCAN single point with band energies (15 atoms, 5×5×5 k-mesh, bands at 168 k-points): 47 s on 4 vCPUs (AMD EPYC 9R45).", "Together these used 21 vCPU-minutes."]}}